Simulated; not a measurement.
{"material": "Cu(001) on Ta-ended TaN(0001) (ε-TaN structure)", "family": "metal films on conducting carbides and nitrides", "design": {"metal": "Cu(001)", "substrate": "epsilon-TaN(0001):Ta"}, "interface": "Cu(001) on Ta-ended TaN(0001) (ε-TaN structure)", "metal_structure": "fcc", "model": "A clean film on a clean face, at 0 K. It is strained to a common cell with at least six of its atoms to a layer, and never to a smaller one or a multiple of that, even where the two lattices match, so it usually meets the face at many different sites. The work of adhesion is the work to part them, or twice the metal's surface energy if that is less. The contact angle follows from it by the Young–Dupré equation.", "method": "r²SCAN+rVV10 with PAW at 450 eV, in the DFT code. The learned potential PET-MAD searched for the face's reconstruction and the film's placing, and DFT relaxed the lowest that it found, with the ceramic's lower half held and the film's outer layers rigid. There is no dipole correction. Each material's crystal and surface energy, and an insulator's band edges, were calculated once beforehand, and aren't among this design's timed runs.", "check_against_measurements": {"summary": "The work of adhesion was compared with published wetting, mostly read at second hand (Samsonov 1980, Xiao 1996, Nicholas 1998, Frage 2002, and others). Nearly all is of liquid drops, whose works were divided by 0.78, the median ratio of the liquids' measured tensions to the calculated surface energies. Only six pairs on these crystals were scored, too few for a verdict. Changes between Ag, Cu, Co and Ni on TiN were 0.89 J/m² off, against 1.68 for predicting none. The one change of substrate was 2.7 J/m² off, against a single doubtful angle for Co on ZrN, so the least change is supported only for a change of metal. On TiN and TiC, Ag, Cu, Co and Sn came out 0.5 to 1.2 J/m² too high. Pairs that reacted in the laboratory or were disputed were left out, though some are allowed here, such as Co on TiC. The angle was not scored, and the height is unchecked. Those six are all on the rock salt structure. Two that were found later, Cu on Mo₂C and Ag on Ti₂SnC, were missed by 0.1 and 0.2 J/m². The second was calculated to wet fully, so its value is just twice silver's surface energy. The other structures are unchecked, as are films of Sb, Bi and compounds.", "properties": {"work of adhesion": {"bar": "missed, with an error in a change of 1.30 J/m² where at most 0.45 was allowed, on 4 independent changes where 8 were needed", "least_change_taken_as_resolved": "1.5 J/m²"}}}, "warnings": ["This face's ending names its highest atoms, or an ionic crystal's highest cation, which needn't make up its whole outer plane."], "work_of_adhesion_J_per_m2": 4.04, "work_to_part_J_per_m2": 4.63, "work_to_part_before_sides_relax_J_per_m2": 5.04, "work_to_part_by_PET_MAD_J_per_m2": 4.19, "given_back_as_sides_relax_J_per_m2": {"film": 0.37, "ceramic": 0.04}, "contact_angle_degrees": 0, "metal_surface_energy_J_per_m2": 2.02, "ceramic_surface_energy_mean_of_both_faces_J_per_m2": 3.96, "first_layer_above_highest_ceramic_atom_angstrom": 1.99, "first_layer_to_nearest_ceramic_atom": {"Cu–Ta": {"least_angstrom": 2.46, "mean_angstrom": 2.59, "film_atoms": 15, "film_atoms_near_the_least": 15, "near_means_within_angstrom": 0.35}, "Cu–N": {"least_angstrom": 3.31, "mean_angstrom": 3.58, "film_atoms": 15, "film_atoms_near_the_least": 8, "near_means_within_angstrom": 0.35}}, "in_the_top_angstrom_of_a_cell_of_the_bare_face": "2 Ta", "area_angstrom2": 93.3, "film_principal_strains": [0.0096, -0.0285], "angle_as_laid_between_film_shortest_in_plane_bond_and_face_shortest_repeat_degrees": 13.9, "k_mesh": [3, 3, 1], "crystals": ["TaN is indexed in P-62m, with a = 5.189 Å, c = 2.904 Å, as DFT relaxed it. It started from the Crystallography Open Database's entry 2106407, which PET-MAD relaxed first."], "structure_relaxed_by_PET_MAD": {"cell_angstrom": [[10.378, 0.0, 0.0], [-5.189, 8.988, 0.0], [0.0, 0.0, 25.692]], "elements": ["Ta", "Ta", "Ta", "Ta", "N", "N", "N", "N", "N", "N", "N", "N", "N", "N", "N", "N", "Ta", "Ta", "Ta", "Ta", "Ta", "Ta", "Ta", "Ta", "Ta", "Ta", "Ta", "Ta", "N", "N", "N", "N", "N", "N", "N", "N", "N", "N", "N", "N", "Ta", "Ta", "Ta", "Ta", "Ta", "Ta", "Ta", "Ta", "Ta", "Ta", "Ta", "Ta", "N", "N", "N", "N", "N", "N", "N", "N", "N", "N", "N", "N", "Ta", "Ta", "Ta", "Ta", "Ta", "Ta", "Ta", "Ta", "Cu", "Cu", "Cu", "Cu", "Cu", "Cu", "Cu", "Cu", "Cu", "Cu", "Cu", "Cu", "Cu", "Cu", "Cu", "Cu", "Cu", "Cu", "Cu", "Cu", "Cu", "Cu", "Cu", "Cu", "Cu", "Cu", "Cu", "Cu", "Cu", "Cu", "Cu", "Cu", "Cu", "Cu", "Cu", "Cu", "Cu", "Cu", "Cu", "Cu", "Cu", "Cu", "Cu", "Cu", "Cu", "Cu", "Cu", "Cu", "Cu", "Cu", "Cu", "Cu", "Cu", "Cu", "Cu", "Cu", "Cu", "Cu", "Cu", "Cu"], "positions_angstrom": [[5.189, 8.987, 5.5], [7.783, 4.494, 5.5], [-0.0, 8.987, 5.5], [2.594, 4.494, 5.5], [-3.256, 8.987, 5.515], [-0.662, 4.494, 5.515], [1.933, 8.987, 5.515], [4.527, 4.494, 5.515], [1.628, 2.819, 5.515], [-0.967, 7.313, 5.515], [6.816, 2.819, 5.515], [4.222, 7.313, 5.515], [9.411, 1.674, 5.515], [6.817, 6.168, 5.515], [4.222, 1.674, 5.515], [1.628, 6.168, 5.515], [-0.0, 2.996, 6.701], [-2.595, 7.49, 6.701], [5.189, 2.996, 6.701], [2.594, 7.49, 6.701], [2.594, 1.498, 6.701], [-0.0, 5.992, 6.701], [7.783, 1.498, 6.701], [5.189, 5.992, 6.701], [0.0, 0.0, 8.281], [-2.594, 4.494, 8.281], [5.189, 0.0, 8.281], [2.594, 4.494, 8.281], [2.038, 0.0, 8.281], [-0.557, 4.494, 8.281], [7.227, 0.0, 8.281], [4.632, 4.494, 8.281], [1.576, 2.729, 8.281], [-1.019, 7.223, 8.281], [6.765, 2.729, 8.281], [4.17, 7.223, 8.281], [-1.019, 1.765, 8.281], [-3.613, 6.259, 8.281], [4.17, 1.765, 8.281], [1.576, 6.259, 8.281], [-0.002, 3.009, 9.725], [-2.608, 7.488, 9.725], [5.189, 2.985, 9.73], [2.606, 7.484, 9.725], [2.582, 1.498, 9.725], [0.0, 6.002, 9.731], [7.794, 1.502, 9.724], [5.188, 5.977, 9.724], [5.172, 8.986, 11.259], [7.777, 4.481, 11.286], [0.02, 8.986, 11.216], [2.588, 4.503, 11.287], [-3.191, 8.988, 11.193], [-0.575, 4.548, 11.201], [2.058, 8.987, 11.16], [4.615, 4.44, 11.198], [1.575, 2.755, 11.176], [-1.042, 7.262, 11.164], [6.78, 2.713, 11.214], [4.21, 7.199, 11.197], [9.398, 1.785, 11.197], [6.765, 6.23, 11.177], [4.148, 1.723, 11.166], [1.592, 6.272, 11.214], [0.023, 3.102, 12.604], [-2.645, 7.488, 12.613], [5.188, 2.875, 12.615], [2.67, 7.514, 12.609], [2.542, 1.498, 12.614], [-0.004, 6.112, 12.616], [7.86, 1.469, 12.611], [5.214, 5.88, 12.605], [5.176, 10.53, 14.637], [9.057, 10.822, 14.795], [7.106, 12.374, 14.514], [5.189, 13.929, 14.823], [3.866, 16.129, 14.796], [7.152, 8.984, 14.739], [11.753, 10.874, 14.805], [10.384, 13.02, 14.828], [8.454, 14.504, 14.449], [6.568, 16.071, 14.807], [10.457, 8.98, 13.811], [3.262, 12.438, 14.455], [12.302, 14.571, 14.506], [10.367, 16.421, 14.637], [13.597, 8.981, 14.762], [5.187, 8.98, 16.593], [8.797, 8.981, 16.549], [7.01, 10.747, 16.509], [5.196, 12.388, 16.588], [3.481, 14.311, 16.546], [1.822, 16.201, 16.506], [11.965, 8.979, 16.543], [10.39, 10.854, 16.74], [8.671, 12.639, 16.547], [6.914, 14.285, 16.544], [5.202, 16.095, 16.739], [13.752, 10.767, 16.503], [12.105, 12.661, 16.548], [10.386, 14.561, 16.589], [8.563, 16.179, 16.501], [5.196, 10.779, 18.411], [8.655, 10.779, 18.411], [6.926, 12.576, 18.411], [5.196, 14.374, 18.411], [3.466, 16.172, 18.411], [6.926, 8.982, 18.411], [12.115, 10.779, 18.411], [10.385, 12.576, 18.411], [8.655, 14.374, 18.411], [6.926, 16.172, 18.411], [10.385, 8.982, 18.411], [3.466, 12.576, 18.411], [12.115, 14.374, 18.411], [10.385, 16.172, 18.411], [13.844, 8.982, 18.411], [5.196, 8.981, 20.192], [8.655, 8.981, 20.192], [6.926, 10.779, 20.192], [5.196, 12.576, 20.192], [3.466, 14.374, 20.192], [1.737, 16.172, 20.192], [12.115, 8.981, 20.192], [10.385, 10.779, 20.192], [8.655, 12.576, 20.192], [6.926, 14.374, 20.192], [5.196, 16.172, 20.192], [13.844, 10.779, 20.192], [12.115, 12.576, 20.192], [10.385, 14.374, 20.192], [8.655, 16.172, 20.192]]}, "structure_relaxed_by_DFT": {"cell_angstrom": [[10.378, 0.0, 0.0], [-5.189, 8.988, 0.0], [0.0, 0.0, 25.692]], "elements": ["Ta", "Ta", "Ta", "Ta", "N", "N", "N", "N", "N", "N", "N", "N", "N", "N", "N", "N", "Ta", "Ta", "Ta", "Ta", "Ta", "Ta", "Ta", "Ta", "Ta", "Ta", "Ta", "Ta", "N", "N", "N", "N", "N", "N", "N", "N", "N", "N", "N", "N", "Ta", "Ta", "Ta", "Ta", "Ta", "Ta", "Ta", "Ta", "Ta", "Ta", "Ta", "Ta", "N", "N", "N", "N", "N", "N", "N", "N", "N", "N", "N", "N", "Ta", "Ta", "Ta", "Ta", "Ta", "Ta", "Ta", "Ta", "Cu", "Cu", "Cu", "Cu", "Cu", "Cu", "Cu", "Cu", "Cu", "Cu", "Cu", "Cu", "Cu", "Cu", "Cu", "Cu", "Cu", "Cu", "Cu", "Cu", "Cu", "Cu", "Cu", "Cu", "Cu", "Cu", "Cu", "Cu", "Cu", "Cu", "Cu", "Cu", "Cu", "Cu", "Cu", "Cu", "Cu", "Cu", "Cu", "Cu", "Cu", "Cu", "Cu", "Cu", "Cu", "Cu", "Cu", "Cu", "Cu", "Cu", "Cu", "Cu", "Cu", "Cu", "Cu", "Cu", "Cu", "Cu", "Cu", "Cu"], "positions_angstrom": [[5.189, 8.987, 5.5], [7.783, 4.494, 5.5], [-0.0, 8.987, 5.5], [2.594, 4.494, 5.5], [-3.256, 8.987, 5.515], [-0.662, 4.494, 5.515], [1.933, 8.987, 5.515], [4.527, 4.494, 5.515], [1.628, 2.819, 5.515], [-0.967, 7.313, 5.515], [6.816, 2.819, 5.515], [4.222, 7.313, 5.515], [9.411, 1.674, 5.515], [6.817, 6.168, 5.515], [4.222, 1.674, 5.515], [1.628, 6.168, 5.515], [-0.0, 2.996, 6.701], [-2.595, 7.49, 6.701], [5.189, 2.996, 6.701], [2.594, 7.49, 6.701], [2.594, 1.498, 6.701], [-0.0, 5.992, 6.701], [7.783, 1.498, 6.701], [5.189, 5.992, 6.701], [0.0, 0.0, 8.281], [-2.594, 4.494, 8.281], [5.189, 0.0, 8.281], [2.594, 4.494, 8.281], [2.038, 0.0, 8.281], [-0.557, 4.494, 8.281], [7.227, 0.0, 8.281], [4.632, 4.494, 8.281], [1.576, 2.729, 8.281], [-1.019, 7.223, 8.281], [6.765, 2.729, 8.281], [4.17, 7.223, 8.281], [-1.019, 1.765, 8.281], [-3.613, 6.259, 8.281], [4.17, 1.765, 8.281], [1.576, 6.259, 8.281], [-0.0, 3.006, 9.705], [-2.608, 7.488, 9.705], [5.188, 2.984, 9.711], [2.604, 7.486, 9.706], [2.581, 1.498, 9.705], [-0.002, 6.003, 9.711], [7.793, 1.5, 9.706], [5.188, 5.98, 9.704], [5.176, 8.987, 11.277], [7.779, 4.486, 11.269], [0.012, 8.986, 11.188], [2.59, 4.5, 11.268], [-3.183, 8.986, 11.158], [-0.575, 4.541, 11.172], [2.048, 8.987, 11.155], [4.614, 4.443, 11.172], [1.578, 2.75, 11.148], [-1.037, 7.252, 11.142], [6.778, 2.719, 11.175], [4.2, 7.206, 11.162], [9.389, 1.78, 11.162], [6.767, 6.236, 11.147], [4.152, 1.733, 11.142], [1.589, 6.266, 11.174], [0.024, 3.095, 12.562], [-2.627, 7.496, 12.576], [5.196, 2.887, 12.582], [2.66, 7.498, 12.568], [2.561, 1.486, 12.576], [0.008, 6.096, 12.582], [7.849, 1.487, 12.569], [5.213, 5.89, 12.562], [5.216, 10.506, 14.553], [9.023, 10.862, 14.754], [7.119, 12.435, 14.437], [5.19, 13.957, 14.772], [3.832, 16.089, 14.755], [7.179, 8.982, 14.682], [11.747, 10.841, 14.743], [10.377, 12.997, 14.773], [8.479, 14.556, 14.425], [6.56, 16.116, 14.744], [10.328, 8.982, 13.787], [3.296, 12.394, 14.433], [12.31, 14.514, 14.432], [10.403, 16.446, 14.558], [13.602, 8.985, 14.669], [5.207, 8.983, 16.51], [8.79, 8.982, 16.475], [7.006, 10.761, 16.429], [5.203, 12.396, 16.494], [3.479, 14.302, 16.48], [1.817, 16.19, 16.428], [11.99, 8.983, 16.474], [10.386, 10.845, 16.655], [8.668, 12.65, 16.48], [6.917, 14.316, 16.472], [5.197, 16.108, 16.654], [13.784, 10.753, 16.425], [12.105, 12.637, 16.471], [10.392, 14.556, 16.495], [8.594, 16.201, 16.424], [5.201, 10.78, 18.306], [8.66, 10.78, 18.306], [6.931, 12.578, 18.306], [5.201, 14.375, 18.306], [3.471, 16.173, 18.306], [6.931, 8.983, 18.306], [12.12, 10.78, 18.306], [10.39, 12.578, 18.306], [8.66, 14.375, 18.306], [6.931, 16.173, 18.306], [10.39, 8.983, 18.306], [3.471, 12.578, 18.306], [12.12, 14.375, 18.306], [10.39, 16.173, 18.306], [13.849, 8.983, 18.306], [5.201, 8.982, 20.087], [8.66, 8.982, 20.087], [6.931, 10.78, 20.087], [5.201, 12.578, 20.087], [3.471, 14.375, 20.087], [1.742, 16.173, 20.087], [12.12, 8.982, 20.087], [10.39, 10.78, 20.087], [8.66, 12.578, 20.087], [6.931, 14.375, 20.087], [5.201, 16.173, 20.087], [13.849, 10.78, 20.087], [12.12, 12.578, 20.087], [10.39, 14.375, 20.087], [8.66, 16.173, 20.087]]}, "work_of_adhesion_is_capped": "The calculated work to part is larger than the metal's own work of cohesion, so the work of adhesion is the latter. The work to part is the interface's, and a margin of under about 0.1 J/m² doesn't settle which would break first.", "run_times": ["search of a film's placings with PET-MAD (132 atoms): 71 s on 16 vCPUs (AMD EPYC).", "r²SCAN+rVV10 relaxation of a slab, 5 runs (60 to 132 atoms): 50 to 853 s each on 16 vCPUs (AMD EPYC, Intel Xeon)."]}